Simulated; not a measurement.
{"formula": "UBr3Cl", "space_group": "C2/m", "property": "effective masses", "method": {"name": "r²SCAN+rVV10 without spin–orbit coupling or phonons, as the bare bands' conductivity masses, averaged over each edge's carriers at 300 K", "program": "The DFT code and BoltzTraP2 26.3.1"}, "notes": ["The layers lie in the ab plane.", "A carrier's mass is the harmonic mean over directions.", "The distance to the next band is the least at one k-point, among the states within 0.1 eV of the edge.", "A density-of-states mass is that of one band with both spins which would hold as many carriers.", "The moments are held in their order, which a real crystal may have lost at 300 K. Another order, even of nearly the same energy, can halve or double a heavy mass.", "Values are capped at 50 mₑ. A heavier mass is only rough, and the interpolation's noise can make it far too light.", "In reality an actinide's 5f bands are much changed by spin–orbit coupling and by correlation, which are left out, so the figures for any edge that is made of them are only a rough guide.", "Coordinates of k are in the reciprocal axes of the conventional cell.", "The remaining notes are on the crystal's structure and ground state.", "A partly filled 5f shell has several states in r²SCAN, and a calculation can end in one that is up to 0.1 eV per atom above the lowest, with another gap and another ranking of the magnetic orders.", "The ground state's moments on uranium are the spins alone, without the orbital moments that spin–orbit coupling brings. The real moments on uranium, and their order, may be quite different, or they may vanish.", "r²SCAN puts the filled 5f levels of uranium too high and the empty ones too low, so the real gap may be much wider than r²SCAN's, as it was by 1.5 to 2 eV in our tests of three dioxides.", "With spin–orbit coupling a gap in r²SCAN+rVV10 is usually too narrow, so it needn't be nearer the real one than the gap without.", "r²SCAN+rVV10 can choose the wrong magnetic order, or give one to a crystal that really has none."], "caution": "Some of these results are doubtful; see the notes after them.", "structure": {"cell": {"a": 10.831, "b": 8.806, "c": 6.953, "beta": 96.14}, "sites": [["U", "4i", 0.1938, 0, 0.439], ["Br", "4i", 0.328, 0, 0.1423], ["Br", "8j", 0.1308, 0.3067, 0.3282], ["Cl", "4i", 0.0586, 0, 0.7376]], "relaxed_in": "r²SCAN+rVV10", "starting_structure": "a calculated one, made by putting other elements into a structure from the Materials Project or the Crystallography Open Database and relaxing it with the learned potential PET-OMat"}, "values": {"electron_mass_mₑ": 3.8, "electron_masses_by_direction_mₑ": {"at 12° from [10−1]": 2.6, "along b": 3.0, "at 12° from [101]": 13}, "electron_mass_within_layers_mₑ": 3.5, "electron_density_of_states_mass_mₑ": 2.5, "effective_density_of_conduction_states_at_300_K_per_cm3": 9.9e+19, "conduction_bottom_at": "Γ", "distance_to_the_next_conduction_band_of_its_spin_eV": 0.09, "distance_to_the_conduction_bottom_of_the_other_spin_eV": 0.97, "hole_mass_mₑ": 17, "hole_masses_by_direction_mₑ": {"along a": 8.9, "along b": 15, "normal to the ab plane": "over 50"}, "hole_mass_within_layers_mₑ": 11, "hole_density_of_states_mass_mₑ": 11, "effective_density_of_valence_states_at_300_K_per_cm3": 9.2e+20, "valence_top_at": "zone-boundary point k = (0, 0, 0.5)", "distance_to_the_next_valence_band_of_its_spin_eV": 0.01, "distance_to_the_valence_top_of_the_other_spin_eV": 1.05}, "ground_state": {"method": "r²SCAN+rVV10", "program": "dft", "energy_above_hull_meV_per_atom": 17, "magnetic_order": "ferromagnetic", "kind_of_order_is_decided_in_this_method": false}, "notes_on_the_results": {"notes": ["The valence band comes within 0.02 eV of its top at Γ too.", "Holes, whose edge lies at the zone-boundary point k = (0, 0, 0.5): 8.94 mₑ along a, 14.7 along b and 1200 normal to the ab plane, with a harmonic mean of 16.6. Within the layers the mass runs from 8.94 mₑ along a to 14.7 along b, with a harmonic mean of 11.1. Their band comes within 0.02 eV of that edge at Γ, where the gap counts as direct. Their density-of-states mass, that of one band with both spins which would hold as many carriers as all their valleys do, is 11.0 mₑ. At the edge's own wavevector, the next band of its spin lies 0.10 eV lower. Among the states within 0.1 eV of the edge, that vertical distance falls to about 0.01 eV. The other spin's edge lies about 1.05 eV lower.", "The gap of these bands, 0.87 eV, is well under HSE06's, 2.67, so their edges may be other states than the real ones, or have other shapes.", "The remaining notes are on the crystal's structure and ground state.", "The magnetic order is undecided, since the lowest states are too close to rank with confidence.", "The gap depends on the order: in r²SCAN+rVV10 and on the same k-points, another state, with opposed spins and no net moment, has a gap that is 0.06 eV wider."], "on_the_method": {"known_error": "We have no test on magnets or on bands as narrow as its electrons' and holes', whose masses depend strongly on the functional, and whose real carriers often hop as small polarons."}}, "run_times": {"this_property": ["r²SCAN+rVV10 single point with band energies, 5 runs (10 atoms, 120 k-points, spin-polarised): from 13 s (bands at 1 k-point) to 49 s (bands at 296 k-points) on 16 vCPUs (AMD EPYC), summing to 2.7 min.", "BoltzTraP2, band interpolation and Boltzmann transport (10 atoms, 10 bands, 319 irreducible k-points): 5 s on 4 vCPUs (AMD EPYC).", "Together these used 43 vCPU-minutes."]}}